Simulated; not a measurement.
{"formula": "V(SeO3)2", "space_group": "P2_1/c", "property": "relaxed structure and formation energy", "method": {"name": "r²SCAN+U (U = 1 eV on V)", "program": "dft", "known_error": "On oxides and halides with a U in our tests, it missed measured formation enthalpies by 0.03 eV per atom and volumes by 1% on average. Its competing phases and elements may have used any of our builds. Put on one zero, their energies agreed within 0.13 meV per atom in nine of ten, but about one magnetic run in fifty ended in another state."}, "notes": ["A learned potential took the relaxation's first steps, and DFT finished it. No distortion of lower symmetry was looked for, except any that an order of spins or orbitals brings, so the crystal may be unstable against one.", "The hull is built from a list of measured and predicted phases of these elements, in the same method. Most of those were relaxed by a learned potential and then loosely by DFT, which in a few left the potential's cell as it was.", "The energies of the metals with a U, and of O₂, F₂ and Cl₂, each have a shift that is fitted to measured formation enthalpies.", "A label such as O1 counts that element's sites, in the structure's order.", "The formation energy is relative to V's fitted energy, trigonal Se and O₂'s fitted energy.", "In our tests on six oxides and oxyhalides of Ti or V with one d electron, the gap in r²SCAN with a U was 0.1 to 0.7 eV too narrow in three, but about 0.8 too wide in the three whose measured gaps are only 0.1 to 0.2 eV.", "r²SCAN+U can choose the wrong magnetic order, or give one to a crystal that really has none.", "A U can give moments to a compound with one d electron that really has none, as it does the metal SrVO₃, and VO₂, whose ions really pair."], "caution": "Some of these results are doubtful; see the notes after them.", "values": {"formation_energy_eV_per_atom": -1.408, "energy_above_hull_meV_per_atom": 0, "band_gap_eV": 0.92, "gap_is_direct": false, "least_direct_gap_eV": 0.94, "density_g_per_cm3": 3.75, "volume_Å3_per_atom": 15.01, "magnetic_order": "ferromagnetic", "kind_of_order_is_decided_in_this_method": true, "net_moment_μB_per_formula_unit": 1.0, "dimensions_of_bonding": 3, "is_polar": false, "nearest_neighbours_Å": {"Se–O": 1.7, "V–O": 1.91}, "neighbours": {"V": "6 O (2 at 1.91, 2 at 1.93 and 2 at 1.94 Å) [VO₆ octahedron]", "Se": "3 O (1 at 1.70 and 2 at 1.72 Å) [SeO₃ trigonal pyramid]", "O1": "1 Se at 1.70 Å and 1 V at 1.94 Å (Se–O–V 122°)", "O2": "1 Se at 1.72 Å and 1 V at 1.93 Å (Se–O–V 127°)", "O3": "1 Se at 1.72 Å and 1 V at 1.91 Å (Se–O–V 124°)"}, "lowest_mixture_of_other_formulas": [{"formula": "VO(SeO3)", "space_group": "P2_1/c", "share_of_atoms": 0.667, "formation_energy_eV_per_atom": -1.665, "structure_is_from": "the Materials Project"}, {"formula": "SeO2", "space_group": "P4_2/mbc", "share_of_atoms": 0.333, "formation_energy_eV_per_atom": -0.803, "structure_is_from": "the Materials Project"}], "energy_above_that_mixture_meV_per_atom": -31}, "structure": {"cell": {"a": 5.179, "b": 6.961, "c": 9.036, "beta": 123.98}, "sites": [["V", "2a", 0, 0, 0], ["Se", "4e", 0.3104, 0.1726, 0.7983], ["O", "4e", 0.1982, 0.0943, 0.2426], ["O", "4e", 0.28, 0.1611, 0.9781], ["O", "4e", 0.2939, 0.7049, 0.5868]], "relaxed_in": "r²SCAN+U (U = 1 eV on V)", "before_relaxation": {"source": "a guess, made by putting other elements into another crystal's structure, and relaxing or resizing it with learned potentials", "space_group": "P2_1/c", "cell": {"a": 5.14, "b": 6.959, "c": 9.175, "beta": 123.72}, "sites": [["V", "2a", 0, 0, 0], ["Se", "4e", 0.3036, 0.1674, 0.7964], ["O", "4e", 0.1834, 0.1014, 0.2368], ["O", "4e", 0.2832, 0.16, 0.9775], ["O", "4e", 0.2982, 0.7021, 0.595]]}}, "notes_on_the_results": {"notes": ["Through its 6 O, V shares corners with 6 Se. Through its 3 O, Se shares corners with 3 V.", "Another structure of this formula, one from the Materials Project in space group P4cc, lies 15 meV per atom above the crystal.", "The relaxed crystal is itself among the listed phases, one built by analogy with a form of MnSe₂O₆.", "The gap depends on the magnetic order: on the k-points of the final runs in r²SCAN+U, an order with opposed spins at +1.0 meV per V has a gap about 0.4 eV wider than the given order's.", "Occupations of the d shells' natural orbitals, out of 1 for each spin, with U = 1 eV on V: V, majority 0.97, 0.35, 0.30, 0.23, 0.21 and minority 0.30, 0.29, 0.18, 0.16, 0.10.", "The electrons with a U may settle in several states, and this is the lowest that a search found in this cell.", "The band gap is indirect, from a point near k = (0, 0.22, 0) to Γ. At their nearest, the two edges' k-points lie 0.20 Å⁻¹ apart. Both edges of the gap belong to the majority spin. The least direct gap within one spin lies at Γ. Here k is in the reciprocal axes of the conventional cell."]}, "run_times": {"relaxation_and_ground_state": ["The learned potential PET-OMat, first guess at the structure, which DFT may not use (18 atoms): 14 s on 4 vCPUs (AMD EPYC).", "r²SCAN+U single point, 10 runs (18 atoms): from 9 s (48 k-points, light settings) to 44 s (48 k-points, spin-polarised, light settings) on 4 vCPUs, summing to 3.8 min.", "r²SCAN+U single point, 14 runs (spin-polarised): from 12 s to 52 s (both of those: 36 atoms, 24 k-points, light settings) on 16 vCPUs, summing to 5.6 min.", "r²SCAN+U search for the lowest filling of the orbitals, 2 runs (18 atoms, 12 k-points, spin-polarised, light settings): 14 to 67 s each on 4 vCPUs (AMD EPYC).", "r²SCAN+U relaxation (18 atoms, 72 k-points, spin-polarised, 9 steps): 33 s on 16 vCPUs (Intel Xeon).", "r²SCAN+U single point with band energies, 2 runs (18 atoms, 144 k-points, spin-polarised): 19 s (bands at 14 k-points) and 27 s (bands at 135 k-points) on 16 vCPUs (AMD EPYC).", "Together these used 2.2 vCPU-hours."]}}